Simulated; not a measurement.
{"formula": "MgCdTe2", "space_group": "P-4m2", "property": "point defect", "of": {"defect": "Te vacancy"}, "method": {"name": "HSE06 supercell at one k-point, with the atoms held where r²SCAN+rVV10 left them after a search in PBEsol, and corrected for its size", "program": "VASP 6.6.1, with our DFT code for the band gap and the permittivities, and pydefect 0.10.1 for the correction", "known_error": "Seven anion vacancies' levels were 0.5 eV from measured ones on average."}, "notes": ["Charges from +2 to −2 were calculated, in a supercell of 48 atoms whose images lie 12.1 Å apart. There, at one mean-value k-point, away from Γ, VASP relaxed 13 defect structures with PBEsol, and then, with r²SCAN+rVV10, the best at each charge that the defect held. A relaxation stops, often at its first step in the second functional, once it is predicted to gain under 4 meV more in the first or 8 meV in the second, and that gain is counted. One that runs out of steps may have up to 50 meV left. The size correction (after Kumagai and Oba) uses a static permittivity of 8.6 to 8.7 by axis.", "Only the nearest neighbours are listed, so longer bonds may be left out.", "The remaining notes are on the crystal's structure and ground state.", "The gap in r²SCAN+rVV10 is typically 20 to 30% too narrow, by our tests.", "With spin–orbit coupling a gap in r²SCAN+rVV10 is usually too narrow, so it needn't be nearer the real one than the gap without."], "caution": "Some of these results are doubtful; see the notes after them.", "values": {"host_band_gap_eV": 2.37, "stable_charges": [2, 0, -2], "further_charges_may_be_stable": true, "transition_levels": [{"charges": "+2/0", "above_valence_band_eV": 1.25, "below_conduction_band_eV": 1.12}, {"charges": "0/-2", "above_valence_band_eV": 2.26, "below_conduction_band_eV": 0.11}]}, "structure": {"cell": {"a": 4.589, "c": 6.454}, "sites": [["Mg", "1a", 0, 0, 0], ["Cd", "1c", 0.5, 0.5, 0.5], ["Te", "2g", 0, 0.5, 0.2445]], "relaxed_in": "r²SCAN+rVV10", "starting_structure": "a calculated one from the Materials Project"}, "ground_state": {"method": "r²SCAN+rVV10", "program": "our DFT code", "energy_above_hull_meV_per_atom": 3, "magnetic_order": "none"}, "notes_on_the_results": {"notes": ["VASP then ran HSE06 on five of the defect's structures and on the perfect cell, with the atoms held. Those are the states that were stable in r²SCAN or might become so, and the hybrid hasn't tested any other charge. The valence-band top is the perfect cell's highest level, moved by r²SCAN's step from its k-point to the true top, and the gap of 2.4 eV is HSE06's by our DFT code. These values leave out spin–orbit coupling, which narrows the ground state's gap by 0.25 eV.", "As the Fermi level rises through the gap, the defect's charge goes from +2 to 0, then −2. (+2/0) lies 1.25 eV above the valence-band top and 1.12 eV below the conduction-band bottom. It takes more than one electron at once (negative U), and there the charge +1 lies 0.49 eV higher. (0/−2) lies 2.26 eV above the valence-band top and 0.11 eV below the conduction-band bottom. It takes more than one electron at once, but there the charge −1 lies 0.10 eV higher, so near that a negative U isn't shown.", "Counting from the valence-band top, the study from r²SCAN+rVV10's energies, in the same gap, has (+2/0) at 1.05 eV; (0/−2) at 2.16 eV.", "At a charge of +2, its 2 nearest Mg (at first 2.78 Å away) move about 0.7 Å outwards, and its 2 nearest Cd (at first 2.83 Å away) move about 0.75 Å outwards. At a charge of 0, its 2 nearest Mg (at first 2.78 Å away) move about 0.3 Å outwards, and its 2 nearest Cd (at first 2.83 Å away) move about 0.85 Å inwards. At a charge of −2, one Cd atom nearby moves 1.3 Å towards the site, and then has 1 Mg at 2.83 Å and 2 Te at 3.07 Å, while one other Cd atom moves 1.2 Å towards the site.", "That near the conduction-band bottom, and at so high a charge, (0/−2) may not lie in the gap at all, given the error of the correction for the cell's size."]}, "run_times": {"this_property": ["Our DFT code, r²SCAN single point, 2 runs (4 atoms): 6 s (64 k-points) and 6 s (256 k-points) on 4 vCPUs (AMD EPYC).", "Our DFT code, r²SCAN single point with band energies, 3 runs (4 atoms): from 4 s (245 k-points, bands at 4 k-points) to 9 s (64 k-points, bands at 66 k-points) on 4 vCPUs, summing to 19 s.", "Our DFT code, HSE06 single point with band energies (4 atoms, 64 k-points, bands at 1 k-point): 11 s on 16 vCPUs (AMD EPYC).", "Our DFT code, r²SCAN DFPT Γ-point phonons, permittivity and Born charges with their ground state (4 atoms, 108 k-points, further k-points of its own for the field's response): 1.9 min on 4 vCPUs (Intel Xeon Platinum 8259CL).", "pydefect, finite-size charge corrections, 18 runs: 2 to 3 s each on 4 vCPUs (AMD EPYC), summing to 40 s.", "Its runs, timed or not, include those on the perfect crystal, and the semilocal search for the defect's structures."]}}